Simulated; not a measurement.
{"formula": "Y6SnAs2S3", "space_group": "C2/m", "property": "electric field gradients and quadrupole couplings", "method": {"name": "r²SCAN", "program": "dft", "known_error": "In our tests on 74 crystals, 83 quadrupole couplings of various elements lay typically 10% from the measured ones, and within 25% four times in five, though small ones can be far off."}, "notes": ["The gradients are for atoms at rest. Vzz is the tensor's principal value of largest size. A coupling is the size of eQVzz/h, for the isotope's tabulated quadrupole moment Q (Stone, IAEA, INDC(NDS)-0833, 2021). A site's number counts its element's sites in the structure's order.", "Spin–orbit coupling is left out, which can move the gradients at and beside Sn. In our tests it moved some heavy elements' by next to nothing, and Bi's in Bi₂Se₃ by over half."], "values": {"sites": {"Y1": {"Vzz_1e21_V_per_m2": 0.66, "asymmetry": 0.46}, "Y2": {"Vzz_1e21_V_per_m2": -3.33, "asymmetry": 0.15}, "Y3": {"Vzz_1e21_V_per_m2": 3.26, "asymmetry": 0.3}, "Sn": {"Vzz_1e21_V_per_m2": 3.19, "asymmetry": 0.44}, "As": {"Vzz_1e21_V_per_m2": 2.08, "asymmetry": 0.18, "Vzz_axis": "at 57° to its shortest bond (to Y)", "isotope": "75As", "quadrupole_coupling_size_MHz": 15.6, "highest_NQR_line_MHz": 7.86}, "S1": {"Vzz_1e21_V_per_m2": -2.2, "asymmetry": 0.16, "isotope": "33S", "quadrupole_coupling_size_MHz": 3.69, "highest_NQR_line_MHz": 1.85}, "S2": {"Vzz_1e21_V_per_m2": -1.72, "asymmetry": 0.13, "isotope": "33S", "quadrupole_coupling_size_MHz": 2.89, "highest_NQR_line_MHz": 1.45}}}, "structure": {"cell": {"a": 17.739, "b": 4.071, "c": 8.148, "beta": 102.83}, "sites": [["Y", "4i", 0.168, 0, 0.5826], ["Y", "4i", 0.1706, 0, 0.0873], ["Y", "4i", 0.5002, 0, 0.2625], ["Sn", "2a", 0, 0, 0], ["As", "4i", 0.3325, 0, 0.6648], ["S", "2c", 0, 0, 0.5], ["S", "4i", 0.3327, 0, 0.1682]], "relaxed_in": "r²SCAN", "starting_structure": "a calculated one from the Alexandria database"}, "ground_state": {"method": "r²SCAN", "program": "dft", "energy_above_hull_meV_per_atom": 44, "magnetic_order": "none"}, "notes_on_the_results": {"notes": ["By Löwdin's projections, As's p orbital along the axis of Vzz holds 1.36 electrons, and the two across it 1.35 each on average. These counts move charge from anions to cations, so they compare only between sites with like neighbours, and to about 0.03 electron. In our tests an imbalance of under 0.2 electron followed the gradient poorly.", "At Y1, Y2, Y3, Sn, S1 and S2, a coarser mesh of k-points may change the gradient by up to a quarter, or by 0.04 × 10²¹ V/m² where it is small."]}, "run_times": {"this_property": ["r²SCAN single point with electric field gradients, 2 runs (12 atoms): 12 s (288 k-points) and 30 s (756 k-points) on 16 vCPUs (AMD EPYC).", "r²SCAN single point (12 atoms, 288 k-points): 18 s on 16 vCPUs (AMD EPYC).", "Together these used 16 vCPU-minutes."]}}